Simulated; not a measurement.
{"formula": "BaSr3Pd", "space_group": "Pmn2_1", "property": "Bader charges", "method": {"name": "r²SCAN+rVV10, with Bader's analysis of the density", "program": "our DFT code", "known_error": "In our tests on over 100 crystals, our DFT code's and VASP's mean charges of an element differed by 0.01 e in the median, and by about 0.3 e at most, in perchlorates, where our DFT code's match a calculation with all the electrons."}, "notes": ["Sites are numbered by element in the order of the structure's list, and are given only where an element's atoms differ by 0.05 e or more.", "A Bader charge is not an oxidation state: in a salt it's usually smaller, and in an alloy it also counts how the atoms share the space.", "Our own script averages the atoms' charges, and gives any maximum of the density on a bond between two like atoms of a non-metal or metalloid to those atoms."], "caution": "Some of these results are doubtful; see the notes after them.", "structure": {"cell": {"a": 8.619, "b": 7.529, "c": 7.219}, "sites": [["Ba", "2a", 0, 0.167, 0], ["Sr", "2a", 0, 0.8229, 0.4869], ["Sr", "4b", 0.2489, 0.3405, 0.4915], ["Pd", "2a", 0, 0.5023, 0.2411]], "relaxed_in": "r²SCAN+rVV10", "starting_structure": "a calculated one from the Alexandria database"}, "values": {"mean_charges_e": null}, "ground_state": {"method": "r²SCAN+rVV10", "program": "our DFT code", "energy_above_hull_meV_per_atom": 6, "magnetic_order": "ferromagnetic", "kind_of_order_is_decided_in_this_method": false}, "notes_on_the_results": {"notes": ["A run for this analysis departs from the ground state's: a moment differs by 0.37 μB. So one of the two isn't converged, or they are in different states. For that reason its figures, which follow, don't count as the crystal's values.", "Bader charges, in e, as each element's mean: Ba +0.67, Sr +0.60 and Pd −2.48.", "Where an element's atoms differ, their charges by site are: Sr1 +0.14 and Sr2 +0.83.", "The atoms' regions have mean volumes, in Å³, of: Ba 46.9, Sr 43.1 and Pd 58.1.", "The remaining notes are on the crystal's structure and ground state.", "The magnetic order is undecided, since no order with opposed spins was tried. DFT often gives a metal weak moments that the real one lacks, so this one's may not be real."]}, "run_times": {"this_property": ["Our DFT code, r²SCAN+rVV10 single point with Bader charges (10 atoms, 200 k-points, spin-polarised): 3.6 min on 16 vCPUs (Intel Xeon)."]}}